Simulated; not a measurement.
{"formula": "La4FeGe", "space_group": "P-1", "property": "relaxed structure and formation energy", "method": {"name": "r²SCAN", "program": "dft", "known_error": "On magnetic metals in our tests, it missed measured formation enthalpies by 0.08 eV per atom and volumes by 2% on average. Its competing phases and elements may have used any of our builds. Put on one zero, their energies agreed within 0.13 meV per atom in nine of ten, but about one magnetic run in fifty ended in another state."}, "notes": ["A learned potential took the relaxation's first steps, and DFT finished it. No distortion of lower symmetry was looked for, except any that an order of spins or orbitals brings, so the crystal may be unstable against one.", "The hull is built from a list of measured and predicted phases of these elements, in the same method. Most of those were relaxed by a learned potential and then loosely by DFT, which in a few left the potential's cell as it was.", "In our tests the cohesive energies of 22 transition metals missed by 0.4 eV per atom on average, and a compound carries its elements' errors in proportion.", "The states at the Fermi level are averaged over about 0.1 eV.", "A label such as La1 counts that element's sites, in the structure's order.", "The formation energy is relative to double hcp La, ferromagnetic bcc Fe and diamond Ge.", "Our list of phases has no other structure of this formula, so none was compared.", "r²SCAN puts the magnetic metals Cr, Fe and Co too low in energy beside many of their compounds, so one that has been made can seem unstable, most of all where that element is among its competing phases. In our tests, the formation energies of CoSb, Co₂P, Zr₂Co, HfCo₂, FeGe, FeSi and Cr₃Si lay about 0.1 to 0.2 eV per atom above measured ones, but those of Pt's alloys with Cr or Fe (CrPt₃, FePt, FePt₃ and Fe₃Pt) lay about as far below.", "r²SCAN can give a metal moments that are too large, or that the real one lacks, and can choose the wrong order."], "values": {"formation_energy_eV_per_atom": -0.27, "energy_above_hull_meV_per_atom": 117, "cohesive_energy_eV_per_atom": 4.31, "band_gap_eV": 0.0, "states_at_fermi_level_per_eV_per_atom": 0.81, "unenhanced_sommerfeld_coefficient_mJ_per_K2_per_mol_of_atoms": 1.9, "density_g_per_cm3": 6.32, "volume_Å3_per_atom": 29.96, "magnetic_order": "antiferromagnetic", "kind_of_order_is_decided_in_this_method": true, "net_moment_μB_per_formula_unit": 0.0, "dimensions_of_bonding": 3, "is_polar": false, "nearest_neighbours_Å": {"Fe–Fe": 2.28, "La–Fe": 2.72, "La–Ge": 3.16}, "neighbours": {"La1": "2 Fe at 2.91 and 3.08 Å, 3 Ge (1 at 3.30, 1 at 3.32 and 1 at 3.79 Å) and 8 La at 3.58 to 4.05 Å", "La2": "2 Fe at 3.12 and 3.13 Å, 2 Ge at 3.18 and 3.29 Å and 8 La at 3.71 to 4.05 Å", "La3": "2 Ge at 3.17 and 3.20 Å, 7 La at 3.31 to 3.89 Å and 2 Fe at 3.55 and 3.66 Å", "La4": "2 Fe at 2.72 and 3.05 Å, 2 Ge at 3.16 and 3.18 Å and 9 La at 3.46 to 3.99 Å", "Fe": "1 Fe at 2.28 Å and 8 La (6 at 2.72 to 3.13 and 2 at 3.55 to 3.66 Å)", "Ge": "9 La (8 at 3.16 to 3.32 and 1 at 3.79 Å)"}, "lowest_mixture_of_other_formulas": [{"formula": "La7Ge3", "space_group": "P6_3mc", "share_of_atoms": 0.556, "formation_energy_eV_per_atom": -0.696, "structure_is_from": "Alexandria"}, {"formula": "La", "share_of_atoms": 0.278}, {"formula": "Fe", "share_of_atoms": 0.167}], "energy_above_that_mixture_meV_per_atom": 117}, "structure": {"cell": {"a": 6.457, "b": 7.908, "c": 8.314, "alpha": 113.14, "beta": 104.43, "gamma": 100.2}, "sites": [["La", "2i", 0.0507, 0.2574, 0.3526], ["La", "2i", 0.2136, 0.3236, 0.8736], ["La", "2i", 0.3496, 0.9274, 0.1086], ["La", "2i", 0.3782, 0.7147, 0.4033], ["Fe", "2i", 0.1734, 0.9925, 0.4947], ["Ge", "2i", 0.4144, 0.627, 0.7467]], "relaxed_in": "r²SCAN", "before_relaxation": {"source": "a calculated one from the Alexandria database", "space_group": "C2/c", "cell": {"a": 8.977, "b": 14.169, "c": 6.309, "beta": 121.33}, "sites": [["La", "8f", 0.1185, 0.1864, 0.0815], ["La", "8f", 0.2276, 0.4384, 0.3295], ["Fe", "4e", 0, 0.0092, 0.25], ["Ge", "4e", 0, 0.6246, 0.25]]}}, "notes_on_the_results": {"notes": ["The crystal's relaxation began in space group C2/c with 12 atoms in the primitive cell, and didn't keep that symmetry."]}, "run_times": {"relaxation_and_ground_state": ["The learned potential PET-OMat, first guess at the structure, which DFT may not use (12 atoms): 12 s on 4 vCPUs (Intel Xeon).", "r²SCAN single point, 2 runs (12 atoms): 24 s (36 k-points, spin-polarised) and 25 s (126 k-points, light settings) on 4 vCPUs (AMD EPYC).", "r²SCAN single point, 36 runs (spin-polarised): from 18 s (12 atoms, 126 k-points, light settings) to 20 min (48 atoms, 96 k-points) on 16 vCPUs, summing to 66 min.", "r²SCAN relaxation, 7 runs (spin-polarised): from 25 s (12 atoms, 120 k-points, 2 steps) to 26 min (48 atoms, 32 k-points, 18 steps) on 16 vCPUs (AMD EPYC), summing to 43 min.", "r²SCAN relaxation (48 atoms, 96 k-points, spin-polarised, 5 steps): 20 min on 32 vCPUs (Intel Xeon).", "r²SCAN single point, 20 runs (spin-polarised, light settings): from 3.2 min to 13 min (both of those: 24 atoms, 64 k-points) on 4 vCPUs (Intel Xeon), summing to 2.2 h.", "r²SCAN single point, 4 runs (spin-polarised): from 2.5 min (48 atoms, 32 k-points, light settings) to 4.2 min (24 atoms, 168 k-points) on 16 vCPUs (Intel Xeon), summing to 14 min.", "r²SCAN single point, 3 runs (spin-polarised): from 2.8 min (48 atoms, 84 k-points) to 27 min (48 atoms, 192 k-points) on 32 vCPUs (Intel Xeon), summing to 38 min.", "r²SCAN relaxation, 2 runs (24 atoms, 60 k-points, spin-polarised): 2.5 min (6 steps) and 5.9 min (2 steps) on 16 vCPUs (Intel Xeon).", "r²SCAN single point with band energies (24 atoms, 168 k-points, bands at 214 k-points, spin-polarised): 7.6 min on 16 vCPUs (Intel Xeon).", "Together these used 77 vCPU-hours."]}}